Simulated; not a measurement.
{"formula": "Hf3MnIr2", "space_group": "Cmmm", "property": "electric field gradients and quadrupole couplings", "method": {"name": "r²SCAN", "program": "dft", "known_error": "These runs use's own PAW data, which differ from the ground state's."}, "notes": ["The gradients are for atoms at rest. Vzz is the tensor's principal value of largest size. A coupling is the size of eQVzz/h, for the isotope's tabulated quadrupole moment Q (Stone, IAEA, INDC(NDS)-0833, 2021). A site's number counts its element's sites in the structure's order.", "Spin–orbit coupling is left out, which can move the gradients at and beside Hf and Ir. In our tests it moved some heavy elements' by next to nothing, and Bi's in Bi₂Se₃ by over half."], "caution": "Some of these results are doubtful; see the notes after them.", "structure": {"cell": {"a": 4.486, "b": 13.406, "c": 3.346}, "sites": [["Hf", "2a", 0, 0, 0], ["Hf", "4i", 0, 0.3376, 0], ["Mn", "2c", 0.5, 0, 0.5], ["Ir", "4j", 0, 0.167, 0.5]], "relaxed_in": "r²SCAN", "starting_structure": "a calculated one, made by putting other elements into a structure from the Materials Project or the Crystallography Open Database and relaxing it with the learned potential PET-OMat"}, "values": {"sites": {"Hf1": {"Vzz_1e21_V_per_m2": -2.7, "asymmetry": 0.79, "isotope": "177Hf", "quadrupole_coupling_size_MHz": 220, "highest_NQR_line_MHz": 44.1}, "Hf2": {"Vzz_1e21_V_per_m2": 3.06, "asymmetry": 0.88, "isotope": "177Hf", "quadrupole_coupling_size_MHz": 249, "highest_NQR_line_MHz": 49.0}, "Mn": {"Vzz_1e21_V_per_m2": -1.25, "asymmetry": 0.03, "isotope": "55Mn", "quadrupole_coupling_size_MHz": 9.99, "highest_NQR_line_MHz": 3.0}, "Ir": {"Vzz_1e21_V_per_m2": 8.89, "asymmetry": 0.04, "Vzz_axis": "along c", "isotope": "191Ir", "quadrupole_coupling_size_MHz": 175, "highest_NQR_line_MHz": 87.7}}}, "ground_state": {"method": "r²SCAN", "program": "dft", "energy_above_hull_meV_per_atom": null, "magnetic_order": "none"}, "notes_on_the_results": {"notes": ["By Löwdin's projections in the DFT code, Ir's d orbitals hold 7.97 electrons, and dxy + dx²−y² − (dxz + dyz)/2 − dz² is −0.12, with z along the axis of Vzz. These counts move charge from anions to cations, so they compare only between sites with like neighbours, and to about 0.03 electron. A positive imbalance makes Vzz more positive, but uneven p orbitals, which aren't counted, often outweigh it.", "The gradient at Ir is less sure than the known error says.", "At Hf1, Hf2 and Mn, a coarser mesh of k-points may change the gradient by up to a quarter, or by 0.04 × 10²¹ V/m² where it is small.", "Where the asymmetry is near 1, Vzz's sign and axis say little.", "The remaining notes are on the crystal's structure and ground state.", "We don't give the energy above the hull, which is in doubt."]}, "run_times": {"this_property": ["r²SCAN single point with electric field gradients (6 atoms, 3,672 k-points): 3.9 min on 4 vCPUs (Intel Xeon).", "r²SCAN single point with electric field gradients on a coarser k-mesh as a check (6 atoms, 1,800 k-points): 2.9 min on 4 vCPUs (Intel Xeon).", "r²SCAN single point (6 atoms, 864 k-points): 36 s on 4 vCPUs (AMD EPYC).", "Together these used 30 vCPU-minutes."]}}